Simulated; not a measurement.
{"formula": "Ir5Ga3", "space_group": "Cmmm", "property": "electric field gradients and quadrupole couplings", "method": {"name": "r²SCAN", "program": "dft", "known_error": "These runs use's own PAW data, which differ from the ground state's."}, "notes": ["The gradients are for atoms at rest. Vzz is the tensor's principal value of largest size. A coupling is the size of eQVzz/h, for the isotope's tabulated quadrupole moment Q (Stone, IAEA, INDC(NDS)-0833, 2021). A site's number counts its element's sites in the structure's order.", "Spin–orbit coupling is left out, which can move the gradients at and beside Ir. In our tests it moved some heavy elements' by next to nothing, and Bi's in Bi₂Se₃ by over half."], "caution": "Some of these results are doubtful; see the notes after them.", "values": {"sites": {"Ir1": {"Vzz_1e21_V_per_m2": 8.22, "asymmetry": 0.43, "Vzz_axis": "along c", "isotope": "191Ir", "quadrupole_coupling_size_MHz": 162, "highest_NQR_line_MHz": 83.5}, "Ir2": {"Vzz_1e21_V_per_m2": 18.1, "asymmetry": 0.52, "Vzz_axis": "at 51° to its shortest bond (to Ga)", "isotope": "191Ir", "quadrupole_coupling_size_MHz": 357, "highest_NQR_line_MHz": 187}, "Ir3": {"Vzz_1e21_V_per_m2": -14.5, "asymmetry": 0.65, "Vzz_axis": "along c", "isotope": "191Ir", "quadrupole_coupling_size_MHz": 287, "highest_NQR_line_MHz": 153}, "Ga1": {"Vzz_1e21_V_per_m2": 7.66, "asymmetry": 0.26, "isotope": "69Ga", "quadrupole_coupling_size_MHz": 31.7, "highest_NQR_line_MHz": 16.0}, "Ga2": {"Vzz_1e21_V_per_m2": 1.7, "asymmetry": 0.06, "isotope": "69Ga", "quadrupole_coupling_size_MHz": 7.04, "highest_NQR_line_MHz": 3.52}}}, "structure": {"cell": {"a": 6.954, "b": 8.157, "c": 3.978}, "sites": [["Ir", "2a", 0, 0, 0], ["Ir", "4e", 0.25, 0.25, 0], ["Ir", "4h", 0.2791, 0, 0.5], ["Ga", "2b", 0.5, 0, 0], ["Ga", "4j", 0, 0.2236, 0.5]], "relaxed_in": "r²SCAN", "starting_structure": "a calculated one from the Alexandria database"}, "ground_state": {"method": "r²SCAN", "program": "dft", "energy_above_hull_meV_per_atom": 92, "magnetic_order": "none"}, "notes_on_the_results": {"notes": ["By Löwdin's projections in the DFT code, Ir1's d orbitals hold 7.94 electrons, and dxy + dx²−y² − (dxz + dyz)/2 − dz² is −0.05, with z along the axis of Vzz; Ir2's d orbitals hold 8.05 electrons, and dxy + dx²−y² − (dxz + dyz)/2 − dz² is −0.07, with z along the axis of Vzz; Ir3's d orbitals hold 8.04 electrons, and dxy + dx²−y² − (dxz + dyz)/2 − dz² is −0.01, with z along the axis of Vzz. These counts move charge from anions to cations, so they compare only between sites with like neighbours, and to about 0.03 electron. A positive imbalance makes Vzz more positive, but uneven p orbitals, which aren't counted, often outweigh it.", "The gradient at Ir1, Ir2 and Ir3 is less sure than the known error says.", "At Ga1 and Ga2, a coarser mesh of k-points may change the gradient by up to a quarter, or by 0.04 × 10²¹ V/m² where it is small."]}, "run_times": {"this_property": ["r²SCAN single point with electric field gradients (8 atoms, 3,456 k-points): 2.5 min on 4 vCPUs (Intel Xeon).", "r²SCAN single point with electric field gradients on a coarser k-mesh as a check (8 atoms, 1,600 k-points): 28 s on 4 vCPUs (Intel Xeon).", "r²SCAN single point (8 atoms, 792 k-points): 39 s on 4 vCPUs (Intel Xeon).", "Together these used 14 vCPU-minutes."]}}